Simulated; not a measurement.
{"reaction": "Hf(SiH3)Cl3 → HfCl3 + SiH3", "what": "Loss of SiH3 from trichloro(silyl)hafnium as a radical, in the gas", "ligands": {"SiH3": "silyl"}, "about": "Each species is calculated as one uncharged molecule in vacuum, in its lowest form found, whatever its form in a real solid, liquid or vapour. Molecules are chosen to fill series, and some have never been made.", "series": ["Loss of SiH3 from M(SiH3)Cl3 as a radical, in the gas", "Loss of X from HfCl3X as a radical, in the gas", "Loss of SiH3 from Hf(SiH3)Z3 as a radical, in the gas"], "method": {"program": "The DFT code, in Gaussian basis sets, with all electrons and scalar relativity (X2C).", "structures": "Shapes, conformers and spins were searched with the learned potential OrbMol-v2. The lowest few of each spin were then relaxed in PBE0-D3(BJ), which also gave the harmonic vibrations. That used x2c-TZVPPall on C and H, and the energies' basis on other atoms.", "energies": "Single points on those structures, each with a search for lower electronic states, in x2c-TZVPPall (quadruple zeta from K on) with added diffuse functions, and with no counterpoise correction. Open shells are unrestricted, and so is a singlet where that lowers it. Each species has the spin that is lowest in ωB97M-V, which is the main method. ωB97M(2) is a double hybrid. Its second-order term can fail badly for a partly filled d shell, above all in the first row.", "CCSD(T)": "On restricted Hartree–Fock orbitals, in x2c-TZVPPall, plus MP2's change on going to x2c-QZVPPall with added diffuse functions. Hf to Hg instead have cc-pwCVTZ-PP and cc-pwCVQZ-PP, with core potentials. The valence is correlated, with any shells just under it, and the rest is frozen. It isn't extrapolated to a complete basis.", "thermal_terms": "An ideal gas at 1 bar, of rigid rotors with PBE0-D3(BJ)'s unscaled harmonic vibrations. The entropy of modes under about 100 cm⁻¹ is damped by Grimme's formula. Only one conformer counts, so entropies and free energies of floppy molecules are rough. All the methods share these terms, and the spin–orbit shift.", "charges_and_bond_orders": "Intrinsic charges and spin populations come from the DFT code's own form of intrinsic atomic orbitals, and bond orders are Wiberg–Mayer indices in similar orbitals.", "spin_orbit_coupling": "Its shift is that of self-consistent two-component PBE0, in a triple-zeta basis with spin–orbit core potentials on heavy atoms. A light degenerate radical has its first-order lowering instead, and a free F, Cl or Br atom has its hydride's shift plus that lowering (an atom's from the DFT code's built-in PBE atom)."}, "check_against_measurements": "This reaction counts as unchecked, as the check had too few cases like it. On 30 measured transition metals' bond enthalpies (nearly all to F, Cl or methyl, and none of them to Zr or Hf), ωB97M-V is off by a mean of 18 kJ/mol (4.8%), and passes the marks that were set beforehand.", "check_of_the_search": "Of 139 random reactions that were searched again, with 2.5 times the effort and other random starts, 0 of 263 species and 2 of 32 saddles came out over 4 kJ/mol lower. The largest fall in a barrier was 41 kJ/mol (13%). The reaction enthalpies moved by a mean of 0.1 kJ/mol (0.04%). That leaves out 1 whose repeat hadn't ended.", "products_less_reactants": {"enthalpy_at_298_K_kJ_per_mol": {"ωB97M-V": 256.6, "PBE0-D3(BJ)": 251.3, "r²SCAN-D4": 240.5, "ωB97M(2)": 255.9, "CCSD(T)": 255.1}, "agreement": "The 5 values agree on its sign. They span 16 kJ/mol, or 6% of ωB97M-V's.", "its_parts_kJ_per_mol": {"ωB97M-V electronic energy": 263.6, "spin–orbit shift": -0.3, "PBE0-D3(BJ) zero-point energy": -7.9, "heating to 298 K": 1.2}, "PBE0-D3(BJ)_entropy_at_298_K_J_per_mol_K": 154, "ωB97M-V_Gibbs_energy_at_1_bar_kJ_per_mol": {"298 K": 211, "500 K": 178, "700 K": 147}, "D3(BJ)_dispersion's_part_of_PBE0's_value_kJ_per_mol": 9.7}, "the_broken_bond_in_PBE0-D3(BJ)": {"ligand": "SiH3", "distances_Å": {"Hf–Si": 2.707}, "bond_order": 0.92, "relaxed_force_constant_N_per_m": 120, "ligand's_intrinsic_charge_e": -0.25, "ligand's_Bader_charge_e": -0.34, "electronic_energy_to_part_the_unrelaxed_fragments_kJ_per_mol": 272, "their_relaxation_afterwards_kJ_per_mol": {"the rest": -12, "the ligand": -3}}, "ceilings_on_the_rate": {"method": "A rough ceiling, as no path was searched: the equilibrium constant, times the rate at which the two products would rejoin if every collision of hard spheres 5 Å across did so, and at most kT/h. A barrier to rejoining, a change of spin or the need to line up makes the real rate lower, perhaps by powers of ten. It's the forward rate alone, in the high-pressure limit, so a small molecule at a reactor's pressure can be far slower, and a surface far faster. The rates aren't checked against measurements, and an error of 10 kJ/mol changes one 8-fold at 300 °C. The methods share their entropies, whose error can be tenfold too, and isn't in the spread.", "200 °C": {"log10_of_the_rate_per_s": {"ωB97M-V": -10.3, "PBE0-D3(BJ)": -9.7, "r²SCAN-D4": -8.5, "ωB97M(2)": -10.2, "CCSD(T)": -10.2}, "spread_across_methods_in_powers_of_ten": 1.8, "in_ωB97M-V": {"set_by": "the products' parting", "ΔH_kJ_per_mol": 254, "log10_of_the_prefactor_of_exp(−ΔH/RT)_per_s": 17.8}}, "300 °C": {"log10_of_the_rate_per_s": {"ωB97M-V": -5.4, "PBE0-D3(BJ)": -4.9, "r²SCAN-D4": -3.9, "ωB97M(2)": -5.3, "CCSD(T)": -5.3}, "spread_across_methods_in_powers_of_ten": 1.5, "in_ωB97M-V": {"set_by": "the products' parting", "ΔH_kJ_per_mol": 253, "log10_of_the_prefactor_of_exp(−ΔH/RT)_per_s": 17.7}}, "400 °C": {"log10_of_the_rate_per_s": {"ωB97M-V": -2.0, "PBE0-D3(BJ)": -1.5, "r²SCAN-D4": -0.7, "ωB97M(2)": -1.9, "CCSD(T)": -1.8}, "spread_across_methods_in_powers_of_ten": 1.3, "in_ωB97M-V": {"set_by": "the products' parting", "ΔH_kJ_per_mol": 252, "log10_of_the_prefactor_of_exp(−ΔH/RT)_per_s": 17.6}}}, "species": [{"species": "Hf(SiH3)Cl3", "name": "trichloro(silyl)hafnium", "formula": "H3Cl3HfSi", "spin": "singlet", "starts_relaxed": {"by the learned potential": 16, "by DFT, until clearly higher": 4}, "in_PBE0-D3(BJ)": {"bonds_to_the_centre": [{"ligand": "SiH3", "count": 1, "distances_Å": {"Hf–Si": 2.707}, "bond_order": 0.92, "relaxed_force_constant_N_per_m": 120, "ligand's_intrinsic_charge_e": -0.25}, {"ligand": "Cl", "count": 3, "distances_Å": {"Hf–Cl": 2.3}, "bond_order": 1.1, "relaxed_force_constant_N_per_m": 259, "ligand's_intrinsic_charge_e": -0.3}], "angles_degrees": {"Cl–Hf–Cl": [114, 115], "Cl–Hf–Si": [104]}, "centre's_charge_e": {"intrinsic": 1.15, "Bader": 2.19}, "dipole_moment_D": 0.63, "highest_filled_level_eV": -7.77, "orbital_gap_eV": 5.34, "zero_point_energy_kJ_per_mol": 71.6, "entropy_at_298_K_J_per_mol_K": 410, "strongest_harmonic_infrared_bands_[cm⁻¹,km/mol]": [[364, 65], [405, 102], [836, 273], [928, 63], [2192, 150]], "atoms_Å": "Hf 0.000 0.000 0.000; Si -1.849 -1.018 1.694; H -2.903 -1.773 0.956; H -1.228 -1.954 2.675; H -2.527 0.061 2.468; Cl 1.474 1.092 1.388; Cl -1.219 1.385 -1.375; Cl 0.865 -1.859 -1.043"}}, {"species": "HfCl3", "name": "hafnium trichloride", "formula": "Cl3Hf", "spin": "doublet", "⟨S²⟩_in_ωB97M-V": 0.751, "starts_relaxed": {"by the learned potential": 16, "by DFT, until clearly higher": 5}, "in_PBE0-D3(BJ)": {"bonds_to_the_centre": [{"ligand": "Cl", "count": 3, "distances_Å": {"Hf–Cl": 2.307}, "bond_order": 1.06, "relaxed_force_constant_N_per_m": 251, "ligand's_intrinsic_charge_e": -0.33}], "angles_degrees": {"Cl–Hf–Cl": [120]}, "centre's_charge_e": {"intrinsic": 1.0, "Bader": 1.93}, "centre's_intrinsic_spin_population": 1.05, "dipole_moment_D": 0.0, "highest_filled_level_eV": -6.13, "orbital_gap_eV": 3.63, "zero_point_energy_kJ_per_mol": 8.3, "entropy_at_298_K_J_per_mol_K": 347, "strongest_harmonic_infrared_bands_[cm⁻¹,km/mol]": [[393, 173]], "atoms_Å": "Hf 0.000 0.000 0.000; Cl 0.525 -2.243 0.124; Cl -2.089 0.659 -0.722; Cl 1.567 1.585 0.594"}}, {"species": "SiH3", "name": "silyl radical", "formula": "H3Si", "smiles": "[SiH3]", "spin": "doublet", "⟨S²⟩_in_ωB97M-V": 0.751}], "run_times": ["search over shapes, conformers and spins, with the learned potential OrbMol-v2, 3 runs (4 to 8 atoms): 11 to 24 s each on 4 vCPUs (AMD EPYC).", "PBE0-D3(BJ) relaxations and vibrations, in the DFT code, 3 runs (4 to 8 atoms): 9 to 1,054 s each on 4 vCPUs (AMD EPYC).", "single points in four functionals, with PBE0's charges and bond orders, in the DFT code, 3 runs (4 to 8 atoms): 11 to 147 s each on 4 vCPUs (AMD EPYC).", "PBE0 single points without and with spin–orbit coupling, in the DFT code, 3 runs (4 to 8 atoms): 4 to 28 s each on 4 vCPUs (AMD EPYC).", "CCSD(T) in a triple-zeta basis, and MP2 in a quadruple-zeta one, in the DFT code (8 atoms): 74 s on 16 vCPUs (AMD EPYC).", "CCSD(T) in a triple-zeta basis, and MP2 in a quadruple-zeta one, in the DFT code (4 atoms): 118 s on 8 vCPUs (AMD EPYC).", "CCSD(T) in a triple-zeta basis, and MP2 in a quadruple-zeta one, in the DFT code (4 atoms): 4 s on 4 vCPUs (AMD EPYC).", "PBE0-D3(BJ) single points of the two unrelaxed fragments, in the DFT code (4 atoms): 14 s on 4 vCPUs (AMD EPYC)."]}